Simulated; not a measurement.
{"formula": "MnCr2Ti3(PO4)6", "space_group": "P1", "property": "refractive index and optical absorption", "method": {"name": "r²SCAN+U by independent particles, moved to HSE06's gap, without excitons, local fields, phonons or spin–orbit coupling", "program": "dft", "known_error": "We have no test on magnets, and in our tests on 54 other crystals with direct gaps over 1.2 eV, it missed the refractive index measured below the gap by 3% on average."}, "notes": ["The onsets share the error of HSE06's gap. In our tests on 44 magnetic insulators of 3d metals, HSE06 missed the measured gap, mostly an edge of absorption, by 0.7 eV on average, and was usually too wide.", "The remaining notes are on the crystal's structure and ground state.", "In our tests on oxides, the gap in r²SCAN with a U missed measured ones by 0.5 eV on average, and was about as often too wide as too narrow.", "r²SCAN+U can choose the wrong magnetic order, or give one to a crystal that really has none.", "With a U, an order of the d orbitals can distort a crystal far more than it really does."], "caution": "Some of these results are doubtful; see the notes after them.", "values": {"refractive_index_at_long_wavelengths": 1.86, "electronic_permittivity": 3.46, "refractive_index_at_589_nm": 1.72, "refractive_index_at_589_nm_by_polarisation": {"at 57° from a": 1.5, "at 15° from b": 1.82, "at 27° from c": 1.84}, "birefringence_at_long_wavelengths": 0.07, "birefringence_at_589_nm": 0.332, "abbe_number": null, "onset_of_direct_absorption_at_1_per_μm_eV": 1.84, "onset_above_band_gap_eV": 0.01, "onset_of_direct_absorption_at_10_per_μm_eV": 4.69, "direct_absorption_at_589_nm_per_μm": 4.8, "efficiency_of_an_ideal_solar_cell_0.5_μm_thick_by_direct_absorption_percent": 21.3}, "structure": {"cell": {"a": 8.457, "b": 8.459, "c": 8.614, "alpha": 91.71, "beta": 118.28, "gamma": 119.05}, "sites": [["Mn", "1a", 0, 0, 0], ["Cr", "1a", 0.2861, 0.3583, 0.6444], ["Cr", "1a", 0.2864, 0.8595, 0.1416], ["Ti", "1a", 0.5815, 0.7167, 0.2905], ["Ti", "1a", 0.5877, 0.2137, 0.7946], ["Ti", "1a", 0.9974, 0.5047, 0.4976], ["P", "1a", 0.0882, 0.4153, 0.1839], ["P", "1a", 0.0877, 0.9046, 0.404], ["P", "1a", 0.4965, 0.807, 0.8962], ["P", "1a", 0.5065, 0.3104, 0.1089], ["P", "1a", 0.7719, 0.5991, 0.677], ["P", "1a", 0.8084, 0.1095, 0.6049], ["O", "1a", 0.1021, 0.7544, 0.4939], ["O", "1a", 0.1192, 0.2598, 0.1625], ["O", "1a", 0.1199, 0.4581, 0.3751], ["O", "1a", 0.1233, 0.8949, 0.2483], ["O", "1a", 0.2615, 0.1037, 0.5615], ["O", "1a", 0.2618, 0.6099, 0.1905], ["O", "1a", 0.3004, 0.6118, 0.7335], ["O", "1a", 0.3478, 0.1213, 0.1111], ["O", "1a", 0.4671, 0.8107, 0.061], ["O", "1a", 0.4732, 0.2871, 0.9157], ["O", "1a", 0.4846, 0.4755, 0.148], ["O", "1a", 0.4941, 0.9767, 0.8334], ["O", "1a", 0.5943, 0.4419, 0.7009], ["O", "1a", 0.6241, 0.9436, 0.4158], ["O", "1a", 0.6538, 0.6587, 0.5159], ["O", "1a", 0.6887, 0.1725, 0.6543], ["O", "1a", 0.6985, 0.8201, 0.9504], ["O", "1a", 0.7381, 0.3733, 0.2589], ["O", "1a", 0.858, 0.5076, 0.6114], ["O", "1a", 0.8617, 0.8629, 0.3336], ["O", "1a", 0.865, 0.3657, 0.0187], ["O", "1a", 0.9399, 0.0612, 0.756], ["O", "1a", 0.9621, 0.7583, 0.8599], ["O", "1a", 0.9678, 0.2687, 0.5645]], "relaxed_in": "r²SCAN+U (U = 1.7 eV on Mn, 1 eV on Cr and 1.4 eV on Ti)", "starting_structure": "a calculated one from the Materials Project"}, "ground_state": {"method": "r²SCAN+U", "program": "dft", "energy_above_hull_meV_per_atom": 54, "magnetic_order": "antiferromagnetic", "kind_of_order_is_decided_in_this_method": false}, "notes_on_the_results": {"notes": ["Every transition is moved up by 1.19 eV, which makes the least direct gap 1.84 eV, as in HSE06. That is also its band gap, to within 0.02 eV.", "The transition across r²SCAN+U's least direct gap is forbidden or nearly so: its Kane energy 2|p|²/m is under 0.01 eV. No transition at that point up to 3.0 eV higher has a mean Kane energy of 1 eV.", "Some polarisation reaches 1 per μm at 1.84 eV, and at 1.92 eV all of them do, a spread of 0.08 eV. The first polarisation lies at 48° from c and the last at 35° from c, 80° apart.", "Up to 9 eV, the mean ε₂, smoothed by 0.1 eV, has peaks of 0.85 at 2.0 eV, 0.48 at 3.0 eV, 0.55 at 3.8 eV and 2.8 at 5.3 eV.", "Light of 589 nm lies above the direct gap, so the index there is the real part of a complex one, which we haven't tested and which can change fast with the wavelength. The mean index doesn't rise from 656 nm to 486, where it is 2.13 and 1.93, so it has no Abbe number.", "Sunlight (AM1.5G) offers 18.9 mA/cm² above the band gap of 1.83 eV, of which a film 500 nm thick on a mirror, with no reflection at its front, absorbs 15.2. With only the radiative loss of a perfect absorber with that gap, a film's efficiency would be 21.3%. That is as uncertain as the absorption near the edge.", "The shift exceeds the gap that it corrects, so the strength of the absorption near the edge is uncertain. Where that absorption is strong, the index is uncertain too, even at long wavelengths. In a magnet one shift for all transitions is crude, and those within an ion's own shell, which colour many such crystals, are missing.", "The remaining notes are on the crystal's structure and ground state.", "The crystal's relaxation began in space group R3 with 36 atoms in the primitive cell, and didn't keep that symmetry.", "The magnetic order is undecided, since the lowest states are too close to rank with confidence."]}, "run_times": {"this_property": ["HSE06 single point with band energies (72 atoms, 6 k-points, bands at 8 k-points, spin-polarised): 3.4 min on 32 vCPUs (AMD EPYC).", "r²SCAN+U single point with independent-particle optics (72 atoms, 72 k-points, 36-point k-mesh for the optics, 511 bands, k·p interpolation between the k-points, spin-polarised): 6.4 min on 32 vCPUs (AMD EPYC).", "r²SCAN+U single point with independent-particle optics (72 atoms, 72 k-points, 1 k-point for the optics, 149 empty bands, spin-polarised): 20 min on 16 vCPUs (AMD EPYC).", "Together these used 11 vCPU-hours."]}}